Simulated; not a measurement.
{"formula": "Cs2MnF6", "space_group": "Fm-3m", "property": "effective masses", "method": {"name": "r²SCAN+U without spin–orbit coupling or phonons, as the bare bands' conductivity masses, averaged over each edge's carriers at 300 K", "program": "The DFT code and BoltzTraP2 26.3.1"}, "notes": ["The distance to the next band is the least at one k-point, among the states within 0.1 eV of the edge.", "A density-of-states mass is that of one band with both spins which would hold as many carriers.", "The moments are held in their order, which a real crystal may have lost at 300 K. Another order, even of nearly the same energy, can halve or double a heavy mass.", "These masses can depend strongly on the U, and with the same U two codes differed by a quarter in one of our tests. Real carriers in such a crystal may hop as small polarons, which are left out.", "The remaining notes are on the crystal's structure and ground state.", "In our tests on five chlorides and bromides, the gap in r²SCAN with a U was up to 1.5 eV too narrow. We have tested no fluoride, whose gap may be several eV too narrow.", "r²SCAN+U can choose the wrong magnetic order, or give one to a crystal that really has none."], "caution": "Some of these results are doubtful; see the notes after them.", "structure": {"cell": {"a": 8.945}, "sites": [["Cs", "8c", 0.25, 0.25, 0.25], ["Mn", "4a", 0, 0, 0], ["F", "24e", 0.203, 0, 0]], "relaxed_in": "r²SCAN+U (U = 1.7 eV on Mn)", "starting_structure": "a calculated one from the Materials Project"}, "values": {"electron_mass_mₑ": 7.4, "electron_density_of_states_mass_mₑ": 6.7, "effective_density_of_conduction_states_at_300_K_per_cm3": 4.4e+20, "conduction_bottom_at": "X", "distance_to_the_next_conduction_band_of_its_spin_eV": 0.05, "distance_to_the_conduction_bottom_of_the_other_spin_eV": 0.68, "hole_mass_mₑ": 7.0, "hole_density_of_states_mass_mₑ": 7.5, "effective_density_of_valence_states_at_300_K_per_cm3": 5.2e+20, "valence_top_at": "Γ", "distance_to_the_next_valence_band_of_its_spin_eV": 0.0, "distance_to_the_valence_top_of_the_other_spin_eV": 0.42}, "ground_state": {"method": "r²SCAN+U", "program": "dft", "energy_above_hull_meV_per_atom": 0, "magnetic_order": "ferromagnetic", "kind_of_order_is_decided_in_this_method": false}, "notes_on_the_results": {"notes": ["Three bands of one spin meet at the valence top.", "The remaining notes are on the crystal's structure and ground state.", "The magnetic order is undecided, since the lowest states are too close to rank with confidence.", "The gap depends on the order: in r²SCAN+U and on the same k-points, another state, with opposed spins and no net moment, has a gap that is 0.12 eV wider."], "on_the_method": {"known_error": "We have no test on magnets or on bands as narrow as its electrons' and holes', whose masses depend strongly on the functional and the U, and whose real carriers often hop as small polarons."}}, "run_times": {"this_property": ["r²SCAN+U single point with band energies (9 atoms, 6×6×6 k-mesh, bands at 20 k-points, spin-polarised): 17 s on 4 vCPUs (AMD EPYC).", "r²SCAN+U single point with band energies, 3 runs (9 atoms, 6×6×6 k-mesh, spin-polarised): from 12 s (bands at 117 k-points) to 22 s (bands at 320 k-points) on 16 vCPUs (AMD EPYC), summing to 52 s.", "BoltzTraP2, band interpolation and Boltzmann transport (9 atoms, 8 bands, 97 irreducible k-points): 8 s on 4 vCPUs (AMD EPYC).", "Together these used 16 vCPU-minutes."]}}